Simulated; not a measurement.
{"formula": "K2TlCaBr5", "space_group": "Cmc2_1", "property": "orbital make-up of the electronic states", "method": {"name": "r²SCAN+rVV10, with Löwdin's projections of the states", "program": "our DFT code", "known_error": "In our tests on 61 crystals, our DFT code and VASP agreed within 0.05 eV on a centre and 1 point on a share nine times in ten, but another choice of orbitals often changes a share by 10 to 60% of itself, and typically moves a centre by 0.1 eV, or by 0.3 for an early metal's d and 0.7 for a metal's p."}, "notes": ["Our DFT code projects the states on free atoms' orbitals, made orthogonal by Löwdin's method, and our own script averages over energy, so counts and shares are approximate.", "A shell's centre is the mean energy of the middle 80% of its filled states, over all its element's atoms, and its marks are the means around their 10% and 90% points. Its count includes its share of the bonds, so a formally empty shell has one too.", "Energies are from the valence-band top, and states are counted down to −17 eV. A shell may have gaps between its marks, so its centre is a mean and needn't be a level. Weight in a distant band can pull a mark far out, and the centre too.", "The shares of the highest filled and the lowest empty state are means over any states that are degenerate with them. Those within 0.3 eV can differ, since a flatter band nearby can outweigh that state.", "The rest of the states lies in shells that aren't named, such as most elements' outer s, or in no orbital, as between the atoms. Most metals' empty p shells aren't projected on, so their neighbours' counts and shares take in part of that weight.", "The empty d shell of Ca is projected on for the shares, and not for the counts.", "The d shell of Ca is wide enough to take in part of the neighbours' states, so its weight in the filled states can be too high.", "These states are calculated without spin–orbit coupling, which would split Br 4p and Tl 6p.", "The remaining notes are on the crystal's structure and ground state.", "Without spin–orbit coupling, the gap in r²SCAN+rVV10 of a halide of Tl or Pb is typically about 10% too narrow.", "With spin–orbit coupling a gap in r²SCAN+rVV10 is usually too narrow, so it needn't be nearer the real one than the gap without."], "caution": "The crystal's structure or ground state is in some doubt; see the notes after the results.", "structure": {"cell": {"a": 4.326, "b": 19.318, "c": 15.279}, "sites": [["K", "4a", 0, 0.0665, 0], ["K", "4a", 0, 0.1335, 0.3418], ["Tl", "4a", 0, 0.4415, 0.1976], ["Ca", "4a", 0, 0.2454, 0.6], ["Br", "4a", 0, 0.102, 0.558], ["Br", "4a", 0, 0.2363, 0.9715], ["Br", "4a", 0, 0.2765, 0.2262], ["Br", "4a", 0, 0.3885, 0.6526], ["Br", "4a", 0, 0.4896, 0.8834]], "relaxed_in": "r²SCAN+rVV10", "starting_structure": "a calculated one from the Alexandria database"}, "values": {"filled_shells": {"K 3p": {"electrons_per_atom": 6.0, "centre_eV": -12.68, "lower_mark_eV": -12.9, "upper_mark_eV": -12.5}, "Tl 6s": {"electrons_per_atom": 1.9, "centre_eV": -3.69, "lower_mark_eV": -4.8, "upper_mark_eV": -0.2}, "Tl 6p": {"electrons_per_atom": 0.8, "centre_eV": null, "lower_mark_eV": null, "upper_mark_eV": -1.4}, "Br 4p": {"electrons_per_atom": 5.7, "centre_eV": -1.79, "lower_mark_eV": -2.7, "upper_mark_eV": -1.0}}, "shares_within_0.3_eV_of_the_valence_band_top_percent": {"Br 4p": 75, "Tl 6s": 22, "Ca 3d": 1, "the rest": 2}, "shares_within_0.3_eV_of_the_conduction_band_bottom_percent": {"Tl 6p": 78, "Br 4p": 13, "Ca 3d": 1, "the rest": 8}, "shares_of_the_highest_filled_state_percent": {"Br 4p": 76, "Tl 6s": 22, "Ca 3d": 1, "the rest": 1}, "shares_of_the_lowest_empty_state_percent": {"Tl 6p": 80, "Br 4p": 12, "Ca 3d": 1, "the rest": 7}}, "ground_state": {"method": "r²SCAN+rVV10", "program": "our DFT code", "energy_above_hull_meV_per_atom": 65, "magnetic_order": "none"}, "notes_on_the_results": {"notes": ["Part of Tl 6p lies far down, among the s bands, which pull its lower mark down to −14.0 eV, and can pull its centre too, which comes out at −3.99 eV, so neither is given as a value.", "The highest energy at which K 3p holds most of the states is −12.38 eV, and the next band begins 2.15 eV above that.", "The remaining notes are on the crystal's structure and ground state.", "The crystal's relaxation moved far from the starting structure."]}, "run_times": {"this_property": ["Our DFT code, r²SCAN+rVV10 single point with density of states, 2 runs (18 atoms, 108 k-points, 676-point k-mesh for the density of states): 3.4 to 3.6 min each on 16 vCPUs (Intel Xeon).", "Of these, the runs added for the analysis of the shells (methods run: r²SCAN+rVV10) used 55 vCPU-minutes.", "Of these, the runs added for the analysis of the band edges (methods run: r²SCAN+rVV10) used 58 vCPU-minutes.", "A calculation may also rest on runs that weren't added for it."]}}